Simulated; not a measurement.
{"material": "amorphous SiO₂/largely crystalline HfO₂ with an oxide layer of 75% Zr and 25% Mg", "family": "dipole layers between amorphous silica and largely crystalline hafnia", "design": {"dopant": "Mg", "codopant": "Zr", "share": 75}, "added_cations_1e14_per_cm2": {"Mg": 1.81, "Zr": 5.44}, "method": "Learned potentials made this structure. NEP89 quenched the two films, and PET-MAD relaxed them, and then, with every mass set to 25 u, melted the middle of the stack at 5000 K, held it at 3200 K for 4.5 ps, cooled it to 1400 K in 9 ps and then to 100 K, and relaxed it. r²SCAN at 500 eV (PAW, Γ point, dipole correction) then relaxed it for up to 12 steps, towards 0.12 eV/Å. Atoms tagged 0 stayed where the potentials put them, and those tagged 2 moved as one body. The undoped stacks' and crystalline oxides' values were calculated beforehand in the DFT code, with the same PAW files. A threshold shift is the vacuum step of a blank, which is the same stack with a layer of HfO₂, less this stack's.", "check_against_measurements": "This method missed its check: for six elements, differences between mean shifts were 0.32 V off, where 0.25 was allowed and predicting no change gives 0.44. That supports a large change's direction, and not its size. The other quantities are unchecked. No measured shift was compared for Zr.", "limits": "There is no silicon channel, gate metal or fixed charge, and the layer was put at the interface by hand. The potentials have no explicit long-range electrostatics. PET-MAD's energies favour large dipoles more than r²SCAN's do, so it probably exaggerates differences between layers. The slab's free faces can set its gap. The melt's height is fixed by an assumed volume for each oxide, which the added thickness mostly repeats.", "note": "This is one small glass. Its step scatters from glass to glass by 0.6 to 1.2 V, depending on the layer, so only the mean of many is a prediction. A state's shares are as the DFT code divides it among the atoms, and another division would give other shares.", "zero_of_the_shifts": "The blank only adds HfO₂ to HfO₂, which should shift nothing, yet its vacuum step lies 0.26 ± 0.05 V from that of the stack with no layer, for an unknown cause. So the zero of these shifts is unsure by about that much, and those from the blank were mostly more negative than the measured ones. This layer's mean shift is negative from the blank and positive from the stack with no layer, so the calculation doesn't show which way it moves a threshold.", "threshold_shift_of_all_cells_V": {"mean": -0.092, "standard_error": 0.061, "cells": 128, "mean_from_the_stack_with_no_layer": 0.173}, "r2SCAN": {"vacuum_step_hafnia_less_silica_eV": -1.621, "slab_gap_eV": 3.327, "highest_filled_state_shares": {"Si": 0.03, "O": 0.95, "Hf": 0.0, "Mg": 0.02, "Zr": 0.0}, "lowest_empty_state_shares": {"Si": 0.01, "O": 0.34, "Hf": 0.13, "Mg": 0.0, "Zr": 0.51}, "threshold_shift_V": 0.093, "largest_force_left_eV_per_angstrom": 0.088, "dopants": {"Mg": {"effective_coordination_number": 3.98, "oxygen_bond_angstrom": 2.011, "share_of_its_oxygens_on_Si": 0.56, "share_of_its_oxygens_on_Hf": 0.44}, "Zr": {"effective_coordination_number": 5.04, "oxygen_bond_angstrom": 2.058, "share_of_its_oxygens_on_Si": 0.32, "share_of_its_oxygens_on_Hf": 0.74}}, "Si_O_Si_bridges": 41, "oxygens_on_one_Si": 14, "O_O_bonds": 0}, "structure_from_the_learned_potentials": {"cell_angstrom": [10.5, 10.5, 29.0], "elements": "Si O O O O O O O O O Si O Si O O Si Si Si O O O O Si O O O O O Si O O Si O O O Si Si O O O O O O O O Si O Si O O Si Si Si O Si Si Si Si O O Si O O Si O O O Si O O Si O O O Hf Hf Hf O O Hf Hf O O O O Hf O O O Hf O O Hf O O O Hf O O Hf Hf Hf O Hf O O O O Hf O Hf O O O Hf Hf O O O O Hf O Hf O Hf O O O O Hf O O O O O O O Hf O O O O Hf Hf O O O O O Mg O Zr Zr O Zr Zr O Zr Mg O O O O Zr O O", "tags": "1011111110001011000010010010010011111100010010001011111110001100110001112112111111112222111212121212212112212222211121222121221212221121112112221111111111111111111111", "positions_angstrom": [[6.576, 4.398, 11.924], [1.604, 3.578, 8.666], [9.114, 1.554, 9.779], [9.792, 1.352, 12.339], [7.799, 5.489, 12.091], [8.029, 9.665, 9.842], [7.206, 0.23, 12.06], [5.867, 4.698, 10.48], [5.393, 9.6, 10.61], [5.848, 6.997, 9.029], [1.526, 3.075, 7.133], [8.261, 9.441, 5.402], [1.168, 9.679, 14.078], [1.726, 1.472, 7.067], [0.966, 2.805, 11.245], [0.512, 8.066, 11.647], [8.939, 3.014, 6.048], [4.393, 4.19, 7.075], [9.164, 0.213, 7.525], [5.529, 4.785, 6.016], [3.916, 1.334, 10.192], [5.599, 0.946, 6.23], [9.341, 0.075, 5.907], [9.617, 7.369, 12.051], [7.541, 5.536, 7.586], [2.897, 3.779, 6.469], [7.114, 2.884, 12.163], [0.413, 10.182, 5.645], [8.28, 0.438, 8.845], [1.646, 6.977, 11.857], [4.138, 5.215, 8.308], [7.196, 8.347, 6.034], [2.578, 4.624, 12.313], [7.122, 8.067, 11.727], [0.971, 0.645, 10.036], [10.345, 1.562, 10.851], [1.427, 9.634, 9.496], [5.577, 4.742, 13.164], [1.435, 9.415, 7.885], [3.192, 10.084, 5.997], [8.231, 4.339, 5.344], [0.833, 9.39, 12.523], [5.116, 2.912, 7.77], [6.744, 0.899, 8.56], [8.36, 6.709, 9.805], [7.1, 5.345, 6.026], [7.702, 2.66, 7.071], [7.386, 6.855, 8.53], [2.889, 9.39, 10.107], [7.171, 6.848, 5.346], [1.165, 3.83, 12.549], [4.927, 5.774, 9.618], [6.799, 1.481, 12.972], [0.906, 9.268, 20.077], [4.205, 10.333, 9.804], [8.216, 6.914, 11.402], [6.921, 9.535, 11.04], [1.708, 10.411, 6.629], [7.702, 8.119, 7.563], [9.097, 1.572, 5.256], [5.252, 4.413, 14.713], [6.464, 8.698, 15.329], [4.488, 10.1, 8.226], [6.295, 1.896, 7.368], [0.404, 8.554, 10.111], [3.749, 3.751, 14.772], [5.653, 8.899, 6.052], [4.717, 10.113, 6.617], [10.487, 3.394, 6.559], [1.208, 2.993, 14.014], [3.024, 6.202, 12.062], [3.874, 6.306, 10.703], [4.618, 5.965, 23.744], [8.433, 7.032, 14.524], [7.812, 3.339, 16.58], [6.057, 9.468, 22.217], [0.017, 2.055, 18.266], [0.781, 5.475, 15.397], [6.526, 7.236, 17.741], [7.313, 0.727, 19.41], [2.75, 8.552, 19.698], [9.684, 2.287, 16.403], [1.023, 0.434, 17.676], [6.044, 5.89, 20.077], [2.176, 5.967, 23.693], [0.806, 2.468, 22.212], [9.869, 9.467, 23.744], [4.942, 0.718, 21.926], [3.73, 6.982, 19.056], [2.035, 3.902, 15.918], [3.673, 10.096, 18.848], [10.191, 7.718, 21.929], [2.948, 10.336, 17.091], [4.943, 7.716, 21.93], [2.608, 10.433, 14.297], [10.192, 4.218, 21.928], [9.945, 5.477, 18.303], [2.176, 2.468, 23.685], [6.31, 9.52, 19.99], [8.722, 4.216, 23.321], [6.06, 2.467, 22.222], [7.285, 4.277, 19.649], [9.869, 5.967, 23.744], [7.162, 7.671, 19.637], [3.891, 4.175, 18.836], [4.942, 4.216, 21.93], [2.218, 0.715, 21.73], [10.265, 7.27, 17.327], [0.808, 5.968, 22.218], [2.176, 9.471, 23.69], [3.47, 4.215, 23.318], [7.427, 2.47, 23.7], [7.47, 4.213, 21.737], [8.696, 5.338, 16.611], [2.139, 4.215, 19.649], [8.003, 7.629, 16.335], [7.47, 0.722, 21.737], [1.041, 2.58, 19.994], [7.469, 7.717, 21.736], [4.617, 9.466, 23.741], [3.47, 0.715, 23.315], [6.446, 4.368, 17.85], [6.056, 5.966, 22.22], [8.542, 5.957, 19.563], [3.471, 7.716, 23.319], [7.427, 9.47, 23.69], [8.935, 3.549, 18.611], [2.22, 4.219, 21.731], [2.984, 5.591, 16.688], [8.722, 7.716, 23.32], [9.87, 2.466, 23.741], [10.191, 0.716, 21.926], [9.296, 0.712, 19.109], [2.597, 1.983, 16.377], [4.618, 2.464, 23.744], [10.421, 4.803, 12.657], [1.016, 3.996, 17.8], [1.697, 7.174, 16.322], [7.427, 5.968, 23.692], [8.649, 3.67, 14.601], [0.915, 5.79, 19.838], [2.22, 7.717, 21.735], [0.807, 9.467, 22.216], [8.723, 0.717, 23.32], [3.816, 6.929, 13.29], [6.154, 3.305, 15.406], [1.81, 8.576, 17.824], [8.808, 8.604, 19.386], [4.712, 0.41, 16.051], [6.897, 0.098, 16.01], [1.14, 8.232, 14.8], [4.854, 7.679, 14.835], [10.254, 9.322, 18.295], [6.506, 2.43, 20.09], [9.683, 1.796, 14.309], [9.496, 5.422, 14.335], [0.08, 0.118, 14.781], [3.83, 1.507, 14.694], [2.415, 2.4, 9.873], [8.64, 9.427, 16.797], [5.229, 1.466, 13.321], [3.522, 8.338, 16.086], [7.144, 1.437, 17.514], [4.797, 5.715, 17.952], [7.664, 1.194, 14.37], [5.341, 5.836, 15.569]]}, "structure_after_r2SCAN": {"cell_angstrom": [10.5, 10.5, 29.0], "elements": "Si O O O O O O O O O Si O Si O O Si Si Si O O O O Si O O O O O Si O O Si O O O Si Si O O O O O O O O Si O Si O O Si Si Si O Si Si Si Si O O Si O O Si O O O Si O O Si O O O Hf Hf Hf O O Hf Hf O O O O Hf O O O Hf O O Hf O O O Hf O O Hf Hf Hf O Hf O O O O Hf O Hf O O O Hf Hf O O O O Hf O Hf O Hf O O O O Hf O O O O O O O Hf O O O O Hf Hf O O O O O Mg O Zr Zr O Zr Zr O Zr Mg O O O O Zr O O", "tags": "1011111110001011000010010010010011111100010010001011111110001100110001112112111111112222111212121212212112212222211121222121221212221121112112221111111111111111111111", "positions_angstrom": [[6.462, 4.353, 11.883], [1.604, 3.578, 8.666], [9.084, 1.576, 9.74], [9.715, 1.258, 12.274], [7.688, 5.446, 12.111], [8.016, 9.65, 9.824], [7.131, 0.191, 12.007], [5.849, 4.668, 10.411], [5.339, 9.536, 10.585], [5.848, 6.997, 9.029], [1.526, 3.075, 7.133], [8.261, 9.441, 5.402], [1.012, 9.574, 14.014], [1.726, 1.472, 7.067], [0.887, 2.742, 11.189], [0.415, 8.0, 11.566], [8.939, 3.014, 6.048], [4.393, 4.19, 7.075], [9.164, 0.213, 7.525], [5.529, 4.785, 6.016], [3.858, 1.28, 10.201], [5.599, 0.946, 6.23], [9.341, 0.075, 5.907], [9.537, 7.318, 12.048], [7.541, 5.536, 7.586], [2.897, 3.779, 6.469], [6.948, 2.825, 12.118], [0.413, 10.182, 5.645], [8.28, 0.438, 8.845], [1.537, 6.891, 11.681], [4.138, 5.215, 8.308], [7.196, 8.347, 6.034], [2.446, 4.56, 12.232], [7.058, 8.026, 11.678], [0.92, 0.588, 10.006], [10.301, 1.502, 10.81], [1.381, 9.582, 9.485], [5.376, 4.691, 13.047], [1.435, 9.415, 7.885], [3.192, 10.084, 5.997], [8.231, 4.339, 5.344], [0.77, 9.316, 12.44], [5.116, 2.912, 7.77], [6.744, 0.899, 8.56], [8.34, 6.657, 9.81], [7.1, 5.345, 6.026], [7.702, 2.66, 7.071], [7.386, 6.855, 8.53], [2.84, 9.333, 10.1], [7.171, 6.848, 5.346], [1.027, 3.782, 12.472], [4.918, 5.776, 9.6], [6.624, 1.412, 12.904], [0.54, 9.102, 19.931], [4.152, 10.284, 9.796], [8.14, 6.865, 11.398], [6.874, 9.492, 10.986], [1.708, 10.411, 6.629], [7.702, 8.119, 7.563], [9.097, 1.572, 5.256], [4.997, 4.332, 14.58], [6.25, 8.576, 15.179], [4.488, 10.1, 8.226], [6.295, 1.896, 7.368], [0.309, 8.518, 10.043], [3.513, 3.644, 14.651], [5.653, 8.899, 6.052], [4.717, 10.113, 6.617], [10.487, 3.394, 6.559], [1.006, 2.926, 13.919], [2.902, 6.131, 11.976], [3.856, 6.264, 10.695], [4.244, 5.797, 23.581], [8.266, 6.959, 14.421], [7.541, 3.203, 16.416], [5.683, 9.3, 22.054], [-0.316, 1.909, 18.17], [0.524, 5.35, 15.286], [6.199, 7.104, 17.578], [6.976, 0.562, 19.26], [2.396, 8.405, 19.554], [9.432, 2.174, 16.283], [0.736, 0.342, 17.56], [5.684, 5.718, 19.896], [1.802, 5.799, 23.53], [0.432, 2.299, 22.049], [9.495, 9.299, 23.581], [4.568, 0.55, 21.763], [3.36, 6.838, 18.895], [1.791, 3.778, 15.811], [3.328, 9.963, 18.761], [9.817, 7.549, 21.766], [2.673, 10.234, 16.983], [4.569, 7.548, 21.768], [2.451, 10.299, 14.308], [9.818, 4.05, 21.765], [9.626, 5.338, 18.173], [1.802, 2.299, 23.522], [5.964, 9.36, 19.829], [8.349, 4.047, 23.158], [5.686, 2.299, 22.059], [6.948, 4.107, 19.479], [9.495, 5.798, 23.581], [6.825, 7.515, 19.476], [3.573, 4.018, 18.687], [4.568, 4.048, 21.767], [1.844, 0.546, 21.567], [9.991, 7.118, 17.212], [0.434, 5.8, 22.055], [1.802, 9.302, 23.528], [3.096, 4.046, 23.155], [7.053, 2.301, 23.537], [7.096, 4.044, 21.574], [8.394, 5.21, 16.466], [1.819, 4.064, 19.497], [7.748, 7.49, 16.208], [7.096, 0.554, 21.574], [0.708, 2.436, 19.866], [7.095, 7.548, 21.573], [4.243, 9.298, 23.578], [3.096, 0.547, 23.152], [6.135, 4.201, 17.679], [5.683, 5.797, 22.057], [8.193, 5.803, 19.404], [3.097, 7.547, 23.156], [7.053, 9.302, 23.528], [8.62, 3.415, 18.471], [1.846, 4.05, 21.568], [2.721, 5.462, 16.556], [8.348, 7.548, 23.157], [9.497, 2.297, 23.578], [9.817, 0.548, 21.763], [8.969, 0.558, 18.987], [2.394, 1.868, 16.27], [4.244, 2.296, 23.581], [10.274, 4.744, 12.528], [0.716, 3.85, 17.674], [1.43, 7.044, 16.227], [7.053, 5.8, 23.53], [8.448, 3.56, 14.456], [0.579, 5.63, 19.71], [1.846, 7.548, 21.572], [0.433, 9.299, 22.053], [8.349, 0.548, 23.157], [3.593, 6.843, 13.259], [5.902, 3.186, 15.218], [1.482, 8.492, 17.684], [8.445, 8.449, 19.16], [4.517, 0.27, 16.007], [6.72, -0.051, 15.877], [0.929, 8.107, 14.696], [4.596, 7.611, 14.794], [9.947, 9.21, 18.146], [6.165, 2.259, 19.926], [9.511, 1.695, 14.223], [9.272, 5.317, 14.186], [-0.088, 0.016, 14.698], [3.696, 1.392, 14.652], [2.375, 2.358, 9.849], [8.393, 9.299, 16.634], [5.052, 1.318, 13.222], [3.264, 8.215, 16.059], [6.893, 1.308, 17.367], [4.506, 5.57, 17.832], [7.478, 1.128, 14.308], [5.084, 5.726, 15.463]]}, "run_times": ["melt and quench of 2 cells with the learned potential PET-MAD, 64 runs (166 atoms): 2,265 to 5,915 s each on 4 vCPUs (AMD EPYC, Intel Xeon).", "r²SCAN relaxation, 128 runs (166 atoms): 116 to 1,186 s each on 16 vCPUs (AMD EPYC, Intel Xeon).", "HSE06 single point, 4 runs (166 atoms): 663 to 795 s each on 16 vCPUs (AMD EPYC, Intel Xeon)."]}